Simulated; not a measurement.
{"series": "Capture at the (+2/+1) level of N_C in 4H-SiC, alone and with a neighbouring defect", "what_changes": "the neighbour", "about": "These values are gathered from the members' own records, and the series may have further members that aren't given here. A pair of members is compared in the methods that have both. The methods disagree on it if two put it in opposite orders, each by more than any stated margin, and it's otherwise too close to tell if one is within that margin. Signs are counted likewise. A percentage is null where the mean size is within the margin. Agreement between methods doesn't show that they're right.", "quantities": [{"quantity": "the level above the valence band, in eV", "methods_and_checks": ["DFT, in supercells of 120 to 224 sites, with the screened hybrid HSE06, r²SCAN with 1/ε∞ of exact exchange (DD-r²SCAN), the middle-range hybrid HISS and plain r²SCAN. Each has its own band edges and its own curves, along the line between the two charges' minima. A small v is a vacancy. HSE06's levels passed their lab check, missing 55 measured ones, mostly in Si, Ge and GaN, by 0.13 eV on average (10% of the gap), while HISS's and r²SCAN's failed it. HSE06's differences within a host missed by 0.14 eV, nearly their own mean size, its only three in oxides were about 0.4 eV too shallow, and no gate oxide or silicon nitride was checked."], "members": [{"member": "N_C–v_C", "note": "It lies on the hexagonal site of C and the quasi-cubic site of C. Its own record has further notes.", "HSE06": 1.27, "DD-r²SCAN": 1.51, "HISS": 1.65, "r²SCAN": 0.98}, {"member": "N_C–N_i", "note": "It lies on the quasi-cubic site of C. Its own record has further notes.", "HSE06": 0.45, "DD-r²SCAN": 0.48, "HISS": 0.61, "r²SCAN": 0.08}, {"member": "N_C–O_C", "note": "It lies on the hexagonal site of C and the hexagonal site of C. Its own record has further notes.", "HSE06": 1.78, "DD-r²SCAN": 2.0, "HISS": 2.2, "r²SCAN": 1.45}, {"member": "F_C–N_C", "note": "It lies on the hexagonal site of C and the quasi-cubic site of C. +1 is never the stable charge. Its own record has further notes.", "HSE06": 2.51, "DD-r²SCAN": 2.62, "HISS": 2.9, "r²SCAN": 2.05}, {"member": "N_C–P_C", "note": "It lies on the hexagonal site of C and the hexagonal site of C. Its own record has further notes.", "HSE06": 2.64, "DD-r²SCAN": 2.73, "HISS": 3.05, "r²SCAN": 2.14}, {"member": "N_C–P_Si", "note": "It lies on the hexagonal site of C and the quasi-cubic site of Si. +1 is never the stable charge. Its own record has further notes.", "HSE06": 2.07, "DD-r²SCAN": 2.11, "HISS": 2.36, "r²SCAN": 1.58}, {"member": "N_C–S_C", "note": "It lies on the hexagonal site of C and the quasi-cubic site of C. Its own record has further notes.", "HSE06": 2.04, "DD-r²SCAN": 2.24, "HISS": 2.42, "r²SCAN": 1.68}, {"member": "Cl_C–N_C", "note": "It lies on the hexagonal site of C and the hexagonal site of C.", "HSE06": 2.32, "DD-r²SCAN": 2.4, "HISS": 2.68, "r²SCAN": 1.83}, {"member": "As_Si–N_C", "note": "It lies on the hexagonal site of C and the quasi-cubic site of Si. +1 is never the stable charge. Its own record has further notes.", "HSE06": 1.83, "DD-r²SCAN": 1.87, "HISS": 2.14, "r²SCAN": 1.33}], "agreement": {"margin": 0.03, "all methods": {"on_each_member's_sign": {"agree": 9, "disagree": 0}, "on_each_pair's_order": {"agree": 34, "disagree": 1, "too_close_to_tell": 1}}, "DD-r²SCAN against HSE06": {"on_each_member's_sign": {"agree": 9, "disagree": 0}, "on_each_pair's_order": {"agree": 34, "disagree": 1, "too_close_to_tell": 1}, "mean_difference": 0.117, "mean_absolute_difference_as_percent_of_the_mean_size": 6.2, "mean_absolute_difference_in_changes_between_members_as_percent_of_their_mean_size": 12.5}, "HISS against HSE06": {"on_each_member's_sign": {"agree": 9, "disagree": 0}, "on_each_pair's_order": {"agree": 34, "disagree": 1, "too_close_to_tell": 1}, "mean_difference": 0.344, "mean_absolute_difference_as_percent_of_the_mean_size": 18.3, "mean_absolute_difference_in_changes_between_members_as_percent_of_their_mean_size": 11.4}, "r²SCAN against HSE06": {"on_each_member's_sign": {"agree": 9, "disagree": 0}, "on_each_pair's_order": {"agree": 34, "disagree": 1, "too_close_to_tell": 1}, "mean_difference": -0.421, "mean_absolute_difference_as_percent_of_the_mean_size": 22.4, "mean_absolute_difference_in_changes_between_members_as_percent_of_their_mean_size": 12.5}}}, {"quantity": "the mean of the two charges' relaxation energies, in eV", "methods_and_checks": ["DFT, in supercells of 120 to 224 sites, with the screened hybrid HSE06, r²SCAN with 1/ε∞ of exact exchange (DD-r²SCAN), the middle-range hybrid HISS and plain r²SCAN. Each has its own band edges and its own curves, along the line between the two charges' minima. A small v is a vacancy. These missed their lab check: 20 in HSE06, mostly in GaN, were too large by 0.17 eV on average (53% of their mean), as an offset and not a factor, though changes within a host were good to 28%."], "members": [{"member": "N_C–v_C", "note": "It lies on the hexagonal site of C and the quasi-cubic site of C. Its own record has further notes.", "DD-r²SCAN": 0.78, "HISS": 0.89, "r²SCAN": 0.68}, {"member": "N_C–N_i", "note": "It lies on the quasi-cubic site of C. Its own record has further notes.", "HSE06": 0.49, "DD-r²SCAN": 0.49, "HISS": 0.56, "r²SCAN": 0.42}, {"member": "N_C–O_C", "note": "It lies on the hexagonal site of C and the hexagonal site of C. Its own record has further notes.", "HSE06": 0.85, "DD-r²SCAN": 0.91, "HISS": 0.95, "r²SCAN": 0.84}, {"member": "F_C–N_C", "note": "It lies on the hexagonal site of C and the quasi-cubic site of C. +1 is never the stable charge. Its own record has further notes. HSE06's rests on an extended curve.", "HSE06": 0.58, "DD-r²SCAN": 0.67, "r²SCAN": 0.55}, {"member": "N_C–P_C", "note": "It lies on the hexagonal site of C and the hexagonal site of C. Its own record has further notes. HSE06's, DD-r²SCAN's, HISS's and r²SCAN's rest on an extended curve.", "HSE06": 0.58, "DD-r²SCAN": 0.67, "HISS": 0.67, "r²SCAN": 0.59}, {"member": "N_C–P_Si", "note": "It lies on the hexagonal site of C and the quasi-cubic site of Si. +1 is never the stable charge. Its own record has further notes. HSE06's, DD-r²SCAN's, HISS's and r²SCAN's rest on an extended curve.", "HSE06": 1.18, "DD-r²SCAN": 1.17, "HISS": 1.44, "r²SCAN": 1.08}, {"member": "N_C–S_C", "note": "It lies on the hexagonal site of C and the quasi-cubic site of C. Its own record has further notes.", "DD-r²SCAN": 0.73, "HISS": 0.85, "r²SCAN": 0.63}, {"member": "Cl_C–N_C", "note": "It lies on the hexagonal site of C and the hexagonal site of C.", "HSE06": 0.56, "DD-r²SCAN": 0.66, "HISS": 0.68, "r²SCAN": 0.56}, {"member": "As_Si–N_C", "note": "It lies on the hexagonal site of C and the quasi-cubic site of Si. +1 is never the stable charge. Its own record has further notes. HSE06's and r²SCAN's rest on an extended curve.", "HSE06": 1.01, "DD-r²SCAN": 1.05, "HISS": 1.17, "r²SCAN": 0.94}]}, {"quantity": "the classical barrier to capturing an electron, in eV, where the level is in the gap and the curves give one under 2.5", "methods_and_checks": ["DFT, in supercells of 120 to 224 sites, with the screened hybrid HSE06, r²SCAN with 1/ε∞ of exact exchange (DD-r²SCAN), the middle-range hybrid HISS and plain r²SCAN. Each has its own band edges and its own curves, along the line between the two charges' minima. A small v is a vacancy. These missed their lab check: half of 16 in HSE06 were 0.12 to 2.3 eV where the measured activation energy is under 0.09, so a high one doesn't show that the real capture is slow."], "members": [{"member": "N_C–v_C", "note": "It lies on the hexagonal site of C and the quasi-cubic site of C. Its own record has further notes. HSE06's is not found, as the level stops moving."}, {"member": "N_C–N_i", "note": "It lies on the quasi-cubic site of C. Its own record has further notes. HSE06's is over 2.5."}, {"member": "N_C–O_C", "note": "It lies on the hexagonal site of C and the hexagonal site of C. Its own record has further notes. HSE06's is not found, as the level stops moving."}, {"member": "F_C–N_C", "note": "It lies on the hexagonal site of C and the quasi-cubic site of C. +1 is never the stable charge. Its own record has further notes. HSE06's, DD-r²SCAN's, HISS's and r²SCAN's rest on an extended curve.", "HSE06": 0.04, "DD-r²SCAN": 0.09, "HISS": 0.04, "r²SCAN": 0.02}, {"member": "N_C–P_C", "note": "It lies on the hexagonal site of C and the hexagonal site of C. Its own record has further notes. HSE06's, DD-r²SCAN's, HISS's and r²SCAN's rest on an extended curve.", "HSE06": 0.0, "DD-r²SCAN": 0.05, "HISS": 0.02, "r²SCAN": 0.0}, {"member": "N_C–P_Si", "note": "It lies on the hexagonal site of C and the quasi-cubic site of Si. +1 is never the stable charge. Its own record has further notes. HSE06's, DD-r²SCAN's, HISS's and r²SCAN's rest on an extended curve.", "HSE06": 0.0, "DD-r²SCAN": 0.05, "HISS": 0.0, "r²SCAN": 0.0}, {"member": "N_C–S_C", "note": "It lies on the hexagonal site of C and the quasi-cubic site of C. Its own record has further notes. HSE06's is 0.1 to 0.2, by where the extension begins. r²SCAN's rests on an extended curve."}, {"member": "Cl_C–N_C", "note": "It lies on the hexagonal site of C and the hexagonal site of C. HSE06's is 0.1 to 0.3, by where the extension begins."}, {"member": "As_Si–N_C", "note": "It lies on the hexagonal site of C and the quasi-cubic site of Si. +1 is never the stable charge. Its own record has further notes. HSE06's and r²SCAN's rest on an extended curve.", "HSE06": 0.06, "r²SCAN": 0.06}]}, {"quantity": "the classical barrier to capturing a hole, in eV, where the level is in the gap and the curves give one under 2.5", "methods_and_checks": ["DFT, in supercells of 120 to 224 sites, with the screened hybrid HSE06, r²SCAN with 1/ε∞ of exact exchange (DD-r²SCAN), the middle-range hybrid HISS and plain r²SCAN. Each has its own band edges and its own curves, along the line between the two charges' minima. A small v is a vacancy. These missed their lab check: half of 16 in HSE06 were 0.12 to 2.3 eV where the measured activation energy is under 0.09, so a high one doesn't show that the real capture is slow."], "members": [{"member": "N_C–v_C", "note": "It lies on the hexagonal site of C and the quasi-cubic site of C. Its own record has further notes.", "r²SCAN": 0.04}, {"member": "N_C–N_i", "note": "It lies on the quasi-cubic site of C. Its own record has further notes.", "HSE06": 0.0, "DD-r²SCAN": 0.0, "HISS": 0.0, "r²SCAN": 0.07}, {"member": "N_C–O_C", "note": "It lies on the hexagonal site of C and the hexagonal site of C. Its own record has further notes. r²SCAN's rests on an extended curve.", "r²SCAN": 0.02}, {"member": "F_C–N_C", "note": "It lies on the hexagonal site of C and the quasi-cubic site of C. +1 is never the stable charge. Its own record has further notes."}, {"member": "N_C–P_C", "note": "It lies on the hexagonal site of C and the hexagonal site of C. Its own record has further notes."}, {"member": "N_C–P_Si", "note": "It lies on the hexagonal site of C and the quasi-cubic site of Si. +1 is never the stable charge. Its own record has further notes."}, {"member": "N_C–S_C", "note": "It lies on the hexagonal site of C and the quasi-cubic site of C. Its own record has further notes."}, {"member": "Cl_C–N_C", "note": "It lies on the hexagonal site of C and the hexagonal site of C."}, {"member": "As_Si–N_C", "note": "It lies on the hexagonal site of C and the quasi-cubic site of Si. +1 is never the stable charge. Its own record has further notes.", "r²SCAN": 0.05}]}]}